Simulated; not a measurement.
{"formula": "MgZnTe2", "space_group": "I-42d", "property": "point defect", "of": {"defect": "interstitial Te"}, "method": {"name": "HSE06 supercell at one k-point, with the atoms held where r²SCAN+rVV10 left them after a search in PBEsol, and corrected for its size", "program": "VASP 6.6.1, with our DFT code for the band gap and the permittivities, and pydefect 0.10.1 for the correction", "known_error": "This sort of defect wasn't checked systematically, but donors' levels deeper than 0.1 eV were 0.3 eV from measured ones on average, and anion vacancies' 0.5 eV."}, "notes": ["Charges from +2 to −2 were calculated, in a supercell of 48 atoms whose images lie 11.7 Å apart. There, at one mean-value k-point, away from Γ, VASP relaxed 16 defect structures with PBEsol, and then, with r²SCAN+rVV10, the best at each charge that the defect held. A relaxation stops, often at its first step in the second functional, once it is predicted to gain under 4 meV more in the first or 8 meV in the second, and that gain is counted. One that runs out of steps may have up to 50 meV left. The size correction (after Kumagai and Oba) uses a static permittivity of 8.6 to 8.7 by axis.", "The remaining notes are on the crystal's structure and ground state.", "The gap in r²SCAN+rVV10 is typically 20 to 30% too narrow, by our tests.", "With spin–orbit coupling a gap in r²SCAN+rVV10 is usually too narrow, so it needn't be nearer the real one than the gap without."], "caution": "Some of these results are doubtful; see the notes after them.", "structure": {"cell": {"a": 6.289, "c": 12.42}, "sites": [["Mg", "4a", 0, 0, 0], ["Zn", "4b", 0, 0, 0.5], ["Te", "8d", 0.2686, 0.25, 0.125]], "relaxed_in": "r²SCAN+rVV10", "starting_structure": "a calculated one from the Alexandria database"}, "values": {"host_band_gap_eV": 2.79, "stable_charges": [2, 0, -1, -2], "transition_levels": [{"charges": "+2/0", "above_valence_band_eV": 0.28, "below_conduction_band_eV": 2.51}, {"charges": "0/-1", "above_valence_band_eV": 2.58, "below_conduction_band_eV": 0.21}, {"charges": "-1/-2", "above_valence_band_eV": 2.61, "below_conduction_band_eV": 0.18}]}, "ground_state": {"method": "r²SCAN+rVV10", "program": "our DFT code", "energy_above_hull_meV_per_atom": 16, "magnetic_order": "none"}, "notes_on_the_results": {"notes": ["VASP then ran HSE06 on six of the defect's structures and on the perfect cell, with the atoms held. Those are the states that were stable in r²SCAN or might become so, and the hybrid hasn't tested any other charge. The valence-band top is the perfect cell's highest level, moved by r²SCAN's step from its k-point to the true top, and the gap of 2.8 eV is HSE06's by our DFT code. These values leave out spin–orbit coupling, which narrows the ground state's gap by 0.26 eV.", "As the Fermi level rises through the gap, the defect's charge goes from +2 to 0, then −1, then −2. (+2/0) lies 0.28 eV above the valence-band top and 2.51 eV below the conduction-band bottom. It takes more than one electron at once (negative U), and there the charge +1 lies 0.10 eV higher. (0/−1) lies 2.58 eV above the valence-band top and 0.21 eV below the conduction-band bottom. (−1/−2) lies 2.61 eV above the valence-band top and 0.18 eV below the conduction-band bottom.", "Counting from the valence-band top, the study from r²SCAN+rVV10's energies, in the same gap, has (+2/0) at 0.29 eV; (0/−1) at 2.47 eV; (−1/−2) at 2.63 eV.", "At a charge of −2, it has 1 Zn at 2.56 Å and 3 Mg at 2.73 to 2.85 Å, and 2 Te atoms have moved 0.9 to 1.1 Å away from it. At a charge of −1, with one unpaired electron and 71% of the atoms' spin on two Te, it has 1 Zn at 2.55 Å and 3 Mg at 2.81 to 3.20 Å, and one Te atom has moved 1.5 Å away from it. At a charge of 0, it has 1 Zn at 2.57 Å, 1 Te at 2.74 Å and 2 Mg at 2.88 to 2.95 Å, and one Te atom has moved 1.4 Å away from it. At a charge of +2, it has 3 Te at 2.86 to 3.23 Å and 1 Mg at 2.91 Å, and one Mg atom has moved 2.1 Å away from it.", "At a charge of −2 at least one starting structure didn't settle, or rearranged the whole cell, and is left out. That near the valence-band top, and at so high a charge, (+2/0) may not lie in the gap at all, given the error of the correction for the cell's size. That near the conduction-band bottom, and at so high a charge, (−1/−2) may not lie in the gap at all, given the error of the correction for the cell's size.", "Each charge's spin was chosen at a k-point that splits degenerate levels, and in PBEsol unless another came close there, so a higher one may be the true one. Only its likeliest places were calculated, so a lower one may have been missed. At a charge of +2 it has pushed one Mg so far that it may have taken that atom's site, and left that atom as the interstitial. The two may then cost less apart. Only the nearest neighbours are listed, so longer bonds may be left out.", "The charge −1 is stable by only 0.01 eV, which is within this method's error, so it may not be stable at all. HSE06 often makes so wide a gap too narrow, by a few tenths of an eV or, in the widest, by over 2 eV, so levels may lie further from one edge or both than is given, and one just inside the true gap may be missed."]}, "run_times": {"this_property": ["Our DFT code, r²SCAN single point, 2 runs (8 atoms): 8 s (36 k-points) and 10 s (147 k-points) on 4 vCPUs (AMD EPYC).", "Our DFT code, r²SCAN single point with band energies, 3 runs (8 atoms): from 8 s (36 k-points, bands at 3 k-points) to 14 s (36 k-points, bands at 39 k-points) on 4 vCPUs (AMD EPYC), summing to 34 s.", "Our DFT code, HSE06 single point with band energies (8 atoms, 75 k-points, bands at 3 k-points): 77 s on 16 vCPUs (AMD EPYC).", "Our DFT code, r²SCAN DFPT Γ-point phonons, permittivity and Born charges with their ground state (8 atoms, 75 k-points, further k-points of its own for the field's response): 46 s on 16 vCPUs (AMD EPYC).", "pydefect, finite-size charge corrections, 27 runs: 2 to 4 s each on 4 vCPUs, summing to 66 s.", "Its runs, timed or not, include those on the perfect crystal, and the semilocal search for the defect's structures."]}}